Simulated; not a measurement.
{"formula": "CsNa2Be6(BO3)5", "space_group": "C2", "property": "piezoelectric response", "method": {"name": "r²SCAN, from the Berry phases and stresses of strained cells, the Born charges and the vibrations at Γ, at 0 K", "program": "dft", "known_error": "In our tests of r²SCAN on three crystals like wurtzite, d₃₃ was 2 to 20% from the measured one, and a soft crystal's coefficients, or those whose electrons' and atoms' parts largely cancel, can be much further off."}, "notes": ["The coefficients are the independent ones of one domain, in Voigt's notation, with x along a and y in the plane of a and b. e is for a held strain, and d for a free crystal. Both change sign in the inverted crystal.", "The remaining notes are on the crystal's structure and ground state.", "The gap in r²SCAN is typically 20 to 30% too narrow, by our tests."], "caution": "Some of these results are doubtful; see the notes after them.", "structure": {"cell": {"a": 13.872, "b": 4.418, "c": 10.848, "beta": 103.19}, "sites": [["Cs", "2a", 0, 0.0036, 0], ["Na", "4c", 0.1859, 0.4817, 0.5412], ["Be", "4c", 0.0125, 0.4754, 0.6346], ["Be", "4c", 0.1423, 0.975, 0.7017], ["Be", "4c", 0.2426, 0.4783, 0.0777], ["B", "2b", 0, 0.9692, 0.5], ["B", "4c", 0.1619, 0.4763, 0.8357], ["B", "4c", 0.1661, 0.4908, 0.2758], ["O", "2b", 0, 0.2784, 0.5], ["O", "4c", 0.0538, 0.8116, 0.6011], ["O", "4c", 0.0886, 0.4959, 0.3325], ["O", "4c", 0.1096, 0.3217, 0.7313], ["O", "4c", 0.1553, 0.4941, 0.1478], ["O", "4c", 0.1636, 0.7857, 0.8346], ["O", "4c", 0.2116, 0.3196, 0.9394], ["O", "4c", 0.2386, 0.9826, 0.6422]], "relaxed_in": "r²SCAN", "starting_structure": "a measured one from the Crystallography Open Database"}, "values": {"largest_longitudinal_e_C_per_m2": 0.09, "largest_longitudinal_d_pC_per_N": null, "largest_shear_d_pC_per_N": null, "size_of_hydrostatic_d_pC_per_N": 0.3, "largest_longitudinal_g_mV_m_per_N": null, "largest_thickness_coupling_k2_percent": 0.1, "largest_shear_thickness_coupling_k2_percent": null, "largest_clamped_film_e31f_C_per_m2": null, "largest_harvesting_figure_GPa": null, "e_C_per_m2": {"e14": 0.01, "e16": 0.09, "e21": 0.02, "e22": 0.05, "e23": 0.04, "e25": 0.01, "e34": 0.0, "e36": -0.01}, "d_pC_per_N": null, "elastic_constants_GPa": {"C11": 196, "C12": 44.9, "C13": 73.5, "C22": 215, "C23": 63.2, "C33": 219, "C44": 68.4, "C55": 61.3, "C66": 17.8, "C15": -14.4, "C25": 8.0, "C35": 37.5, "C46": 26.2}}, "ground_state": {"method": "r²SCAN", "program": "dft", "energy_above_hull_meV_per_atom": 7, "magnetic_order": "none"}, "notes_on_the_results": {"notes": ["Strain coefficients, for a free crystal, as calculated but too unsure to count: d₁₄ = −3.9, d₁₆ = 10.6, d₂₁ = 0.0, d₂₂ = 0.2, d₂₃ = 0.1, d₂₅ = 0.1, d₃₄ = 0.3 and d₃₆ = −0.7 pC/N.", "The longitudinal e is largest in size along (x, y, z) = (0.74, 0.67, 0.07), at +0.09 C/m². Of that, −0.03 comes from the electrons with the atoms held, and +0.12 from the atoms' shifts, to which the vibration at 168 cm⁻¹ (62% Na and 33% O, by kinetic energy) gives +0.07.", "A plate's most nearly longitudinal thickness vibration has a coupling k² of up to 0.1%, with the plate's normal along (x, y, z) = (0.72, 0.69, −0.05). Along it, the static permittivity with the cell held is 5.8, and the stiffness against stretching is 140 GPa. A shear thickness vibration's k² is too unsure to count as a result, since a small error in the forces would change it by more than a quarter.", "A clamped film's transverse coefficient e₃₁,f is too unsure to count as a result, since a small error in the forces would change it by more than a quarter.", "The strain coefficients d are too unsure to count one by one, since together they would change by more than a quarter with C₁₁, C₂₂, … C₆₆ each 1 GPa stiffer and the vibrations stiffer by their likely error. Most of that change comes from the vibrations, the lowest of which is at 45 cm⁻¹. So stiffened, the largest longitudinal d would be 2.1 pC/N, a plate's largest voltage coefficient g would be 42.3 mV m/N and the largest shear coefficient would be 5.4 pC/N. The hydrostatic coefficient, which is the polarisation that an equal pressure on all sides gives, is less sensitive, and is 0.3 pC/N in size. For a field along the polar axis, in whichever sense gives the larger result, the least of the three principal strain coefficients is 0.0 pC/N. That is no further from zero than its error of 0.8 pC/N, so its sign isn't settled.", "No total e here reaches 0.1 C/m², and two programs' values can differ by 0.02 C/m², so e and the figures that follow from it are rough.", "Those oversensitive figures came out as follows: the shear k² 1.7%, e₃₁,f 0.21 C/m², e₃₁,f²/ε 0.9 GPa, the largest longitudinal d 4.3 pC/N, a plate's largest g 84.5 mV m/N and the largest shear coefficient 11.1 pC/N."]}, "run_times": {"this_property": ["r²SCAN DFPT Γ-point phonons, permittivity and Born charges with their ground state (29 atoms, 30 k-points, further k-points of its own for the field's response): 57 s on 16 vCPUs (AMD EPYC).", "r²SCAN single point with Berry-phase polarisation, 9 runs (29 atoms, 108 k-points): 11 to 19 s each on 16 vCPUs (AMD EPYC), summing to 2.3 min.", "Together these used 51 vCPU-minutes."]}}